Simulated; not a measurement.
{"formula": "Tm15S22", "space_group": "C2/m", "property": "orbital make-up of the electronic states", "method": {"name": "r²SCAN, with Löwdin's projections of the states", "program": "our DFT code", "known_error": "In our tests on 61 crystals, our DFT code and VASP agreed within 0.05 eV on a centre and 1 point on a share nine times in ten, but another choice of orbitals often changes a share by 10 to 60% of itself, and typically moves a centre by 0.1 eV, or by 0.3 for an early metal's d and 0.7 for a metal's p."}, "notes": ["Our DFT code projects the states on free atoms' orbitals, made orthogonal by Löwdin's method, and our own script averages over energy, so counts and shares are approximate.", "A shell's centre is the mean energy of the middle 80% of its filled states, over all its element's atoms, and its marks are the means around their 10% and 90% points. Its count includes its share of the bonds, so a formally empty shell has one too.", "Energies are from the Fermi level, and states are counted down to −17 eV. A shell may have gaps between its marks, so its centre is a mean and needn't be a level. Weight in a distant band can pull a mark far out, and the centre too.", "Densities of states are of both spins, and are converged to about 5%, except beside narrow peaks and in dips. Those at the Fermi level are averaged over about 0.1 eV, so beside a steep edge they take in its tail.", "The rest of the states lies in shells that aren't named, such as most elements' outer s, or in no orbital, as between the atoms. Most metals' empty p shells aren't projected on, so their neighbours' counts and shares take in part of that weight.", "The d shell of Tm is wide enough to take in part of the neighbours' states, so its weight in the filled states and at the Fermi level can be too high.", "The remaining notes are on the crystal's structure and ground state.", "Tm is calculated as trivalent, with its 4f electrons held in the core, so their moment and levels are left out. Its PAW file is pslibrary's, regenerated with an added f projector that was set by agreement with VASP."], "values": {"filled_shells": {"Tm 5d": {"electrons_per_atom": 1.8, "centre_eV": null, "lower_mark_eV": null, "upper_mark_eV": -2.9}, "S 3p": {"electrons_per_atom": 4.7, "centre_eV": -4.24, "lower_mark_eV": -5.9, "upper_mark_eV": -2.8}}, "states_at_the_fermi_level_per_eV_per_atom": 0.062, "mean_states_per_eV_per_atom_in_ranges_from_the_fermi_level": {"−1.5 to 0 eV": 0.018, "−0.3 to 0 eV": 0.055, "0 to 0.3 eV": 0.076, "0 to 1.5 eV": 0.29}, "shares_at_the_fermi_level_percent": {"Tm 5d": 83, "S 3p": 11, "the rest": 6}, "states_at_the_fermi_level_per_eV_per_atom_of_its_element": {"Tm 5d": 0.13, "S 3p": 0.011}}, "structure": {"cell": {"a": 38.459, "b": 3.834, "c": 11.136, "beta": 90.78}, "sites": [["Tm", "2a", 0, 0, 0], ["Tm", "4i", 0.0684, 0, 0.3575], ["Tm", "4i", 0.1053, 0, 0.0121], ["Tm", "4i", 0.2015, 0, 0.9451], ["Tm", "4i", 0.2657, 0, 0.3536], ["Tm", "4i", 0.343, 0, 0.6924], ["Tm", "4i", 0.3662, 0, 0.3402], ["Tm", "4i", 0.4598, 0, 0.2709], ["S", "4i", 0.0068, 0, 0.2388], ["S", "4i", 0.0906, 0, 0.7536], ["S", "4i", 0.1333, 0, 0.4626], ["S", "4i", 0.1668, 0, 0.1512], ["S", "4i", 0.1864, 0, 0.6933], ["S", "4i", 0.2551, 0, 0.121], ["S", "4i", 0.2798, 0, 0.5927], ["S", "4i", 0.3525, 0, 0.0908], ["S", "4i", 0.4067, 0, 0.7928], ["S", "4i", 0.4478, 0, 0.4975], ["S", "4i", 0.4511, 0, 0.0294]], "relaxed_in": "r²SCAN", "starting_structure": "a measured one from the Crystallography Open Database"}, "ground_state": {"method": "r²SCAN", "program": "our DFT code", "energy_above_hull_meV_per_atom": 13, "magnetic_order_without_4f_moments": "none"}, "notes_on_the_results": {"notes": ["Part of Tm 5d lies far down, among the s bands, which pull its lower mark down to −13.9 eV, and can pull its centre too, which comes out at −5.65 eV, so neither is given as a value.", "Within 1.5 eV of the Fermi level the density of states, per eV and atom and averaged over about 0.1 eV, is highest (0.58) at +1.35 eV. Unaveraged, it is under 0.002, as in a gap or a very light band, from about −1.95 to −0.60 eV.", "The remaining notes are on the crystal's structure and ground state.", "The ground state's Fermi level lies about 0.6 eV above a gap of about 1.4 eV, with 1 electron between them for every 37 atoms."]}, "run_times": {"this_property": ["Our DFT code, r²SCAN single point with density of states (37 atoms, 324 k-points, 1,734-point k-mesh for the density of states): 12 min on 16 vCPUs (AMD EPYC)."]}}